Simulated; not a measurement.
{"formula": "Ba2UO2(PO4)2", "space_group": "C2/m", "property": "surface energy and band edges", "of": {"face": "(0 0 1)", "termination": "O, with O at 0.37 Å and Ba at 0.54 Å beneath it as cut"}, "method": {"name": "r²SCAN on a slab, with HSE06 for the band edges that are marked so", "program": "dft", "known_error": "In our tests on ten faces, ionisation energies were on average 0.4 eV off in HSE06 and 0.8 in r²SCAN, and up to 1.1 and 1.7 too low (MgO), and seven faces' affinities 0.3 and 0.4 eV off on average, and up to 0.9 and 1.2; the surface energy is untested."}, "notes": ["The band edges are the crystal's own, and leave out the face's states in the gap.", "The cut breaks 11.6 Ba–O (2.75 to 2.84 Å) bonds per nm², for the two new faces together.", "The slab is bare and stoichiometric. A learned potential (PET-OMat) chose its cut and starting positions, from which r²SCAN relaxed it, with its middle held. A reconstruction may have been missed.", "The remaining notes are on the crystal's structure and ground state.", "A real form can lie above another if it is made at high pressure or temperature. DFT can also misrank two forms, as r²SCAN puts rutile above anatase, and hcp Co above bcc.", "Where empty 5f levels set the gap, that in r²SCAN can be far narrower than a hybrid functional's, and we haven't tested it against measurement.", "With spin–orbit coupling a gap in r²SCAN is usually too narrow, so it needn't be nearer the real one than the gap without."], "caution": "The crystal's structure or ground state is in some doubt; see the notes after the results.", "structure": {"cell": {"a": 12.634, "b": 5.457, "c": 7.004, "beta": 103.1}, "sites": [["Ba", "4i", 0.3382, 0, 0.2942], ["U", "2a", 0, 0, 0], ["P", "4i", 0.3518, 0, 0.7758], ["O", "4i", 0.0302, 0, 0.7625], ["O", "4i", 0.244, 0, 0.6264], ["O", "4i", 0.4486, 0, 0.6811], ["O", "8j", 0.1425, 0.2733, 0.0845]], "relaxed_in": "r²SCAN", "starting_structure": "a measured one from the Crystallography Open Database", "slab": {"atoms": 45, "thickness_A": 20.5, "surface_cell": {"a": 5.46, "b": 6.88, "gamma": 113.4}}}, "values": {"surface_energy_J_per_m2": 0.38, "ionisation_energy_eV": 6.71, "electron_affinity_eV": 4.19, "ionisation_energy_hse06_eV": 7.52, "electron_affinity_hse06_eV": 3.27, "gap_at_face_eV": 2.38, "filled_surface_states_above_valence_top_eV": 0.14, "tensile_surface_stress_averaged_over_directions_N_per_m": 0.8, "outer_atoms_move_out_from_slab_middle_A": {"O": -0.01}}, "ground_state": {"method": "r²SCAN", "program": "dft", "energy_above_hull_meV_per_atom": 6, "magnetic_order": "none"}, "notes_on_the_results": {"notes": ["The band edges in HSE06 rest on its gap for the crystal, of 4.25 eV. Spin–orbit coupling, which is left out, may narrow this gap, as it does those of UO₃'s forms by 0.4 to 1.0 eV (Wei et al., 2025). Without it, HSE06's gaps for four of those are 0.3 to 1.3 eV wider than the measured ones. A uranyl group also absorbs light from about 2.5 eV (Skrodzki et al., 2018, Sci. Rep. 8, 11629), by an excitation within the group, which a band gap leaves out.", "The values leave out spin–orbit coupling, which takes the crystal's gap from 2.52 to 2.35 eV, and can move both band edges.", "The remaining notes are on the crystal's structure and ground state.", "The crystal lies 6 meV per atom above another structure of this formula, a measured one (COD 4340351) in space group P-1."]}, "run_times": {"this_property": ["The learned potential PET-OMat, first guess at the structure, which DFT may not use (15 atoms): 12 s on 4 vCPUs (Intel Xeon).", "The learned potential PET-OMat, screening and relaxations of candidate slabs, 3 runs (at most 128 atoms): from 1.7 min (1 face) to 10 min (14 faces) on 16 vCPUs (Intel Xeon), summing to 14 min.", "r²SCAN relaxation in a fixed cell, 6 runs (9 k-points, cell with vacuum): from 28 s (45 atoms, 6 steps) to 70 s (45 atoms, 8 steps) on 16 vCPUs (Intel Xeon), summing to 4.2 min.", "r²SCAN single point, 7 runs: from 12 s (15 atoms, 48 k-points) to 80 s (30 atoms, 16 k-points, cell with vacuum) on 4 vCPUs (Intel Xeon), summing to 4.9 min.", "r²SCAN single point, 5 runs (cell with vacuum): from 17 s (45 atoms, 9 k-points) to 42 s (60 atoms, 16 k-points) on 16 vCPUs (Intel Xeon), summing to 2.2 min.", "r²SCAN single point with band energies, 3 runs (cell with vacuum): from 37 s (45 atoms, 16 k-points, bands at 26 k-points) to 81 s (60 atoms, 16 k-points, bands at 26 k-points) on 16 vCPUs (Intel Xeon), summing to 2.6 min.", "r²SCAN single point with band energies, 2 runs (15 atoms, bands at 1 k-point): 11 s (36 k-points) and 16 s (48 k-points) on 4 vCPUs (Intel Xeon).", "HSE06 single point with band energies (15 atoms, 48 k-points, bands at 3 k-points): 1.7 min on 16 vCPUs (Intel Xeon).", "HSE06 single point, 3 runs (cell with vacuum): from 3.2 min (30 atoms, 9 k-points) to 29 min (45 atoms, 9 k-points) on 16 vCPUs (Intel Xeon), summing to 37 min.", "Together these used 17 vCPU-hours.", "These runs were for 3 cuts of its faces together."]}}